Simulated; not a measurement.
{"formula": "TlHoGeCl6", "space_group": "P312", "property": "effective masses", "method": {"name": "r²SCAN+rVV10 without spin–orbit coupling or phonons, as the bare bands' conductivity masses, averaged over each edge's carriers at 300 K", "program": "Our DFT code and BoltzTraP2 26.3.1", "known_error": "Without spin–orbit coupling, masses in compounds of Tl, Pb, Bi, Po or At can be far off, and in our tests on two lead chalcogenides were about four times the measured ones or more."}, "notes": ["A carrier's mass is the harmonic mean over directions.", "The distance to the next band is the least at one k-point, among the states within 0.1 eV of the edge.", "Spin–orbit coupling on its heavy atoms can change the masses markedly.", "Real 4f levels, which are left out, can lie within the gap, and then take the place of a band edge.", "Coordinates of k are in the reciprocal axes of the conventional cell.", "The remaining notes are on the crystal's structure and ground state.", "Ho is calculated as trivalent, with its 4f electrons held in the core, so their moment and levels are left out. Its PAW file is pslibrary's, regenerated with an added f projector that was set by agreement with VASP.", "The gap in r²SCAN+rVV10 is usually too narrow, but the 4f levels that are left out, above all Pr's and Tb's, can really lie inside a wide gap, and make the real one narrower still.", "With spin–orbit coupling a gap in r²SCAN+rVV10 is usually too narrow, so it needn't be nearer the real one than the gap without.", "The ground state's values with spin–orbit coupling are our DFT code's without it, plus the changes that VASP finds in r²SCAN, since our DFT code can't add it with our PAW files that hold 4f electrons in the core."], "caution": "The crystal's structure or ground state is in some doubt; see the notes after the results.", "structure": {"cell": {"a": 6.902, "c": 6.601}, "sites": [["Tl", "1a", 0, 0, 0], ["Ho", "1d", "1/3", "2/3", 0.5], ["Ge", "1f", "2/3", "1/3", 0.5], ["Cl", "6l", 0.0039, 0.3774, 0.272]], "relaxed_in": "r²SCAN+rVV10", "starting_structure": "a calculated one from the Alexandria database"}, "values": {"electron_mass_mₑ": 1.6, "electron_masses_by_direction_mₑ": {"in the ab plane": 2.0, "along c": 1.1}, "electron_density_of_states_mass_mₑ": 3.9, "effective_density_of_conduction_states_at_300_K_per_cm3": 2e+20, "conduction_bottom_at": "near k = (0.67, −0.33, 0.1)", "distance_to_the_next_conduction_band_eV": 0.16, "hole_mass_mₑ": 2.1, "hole_masses_by_direction_mₑ": {"in the ab plane": 2.0, "along c": 2.3}, "hole_density_of_states_mass_mₑ": 2.0, "effective_density_of_valence_states_at_300_K_per_cm3": 7.1e+19, "valence_top_at": "Γ", "distance_to_the_next_valence_band_eV": 1.13}, "ground_state": {"method": "r²SCAN+rVV10", "program": "our DFT code", "energy_above_hull_meV_per_atom": 46, "magnetic_order_without_4f_moments": "none"}, "notes_on_the_results": {"notes": ["The remaining notes are on the crystal's structure and ground state.", "The ground state's band edges weren't searched for again with spin–orbit coupling, so its gap with that may be too wide."]}, "run_times": {"this_property": ["Our DFT code, r²SCAN+rVV10 single point with band energies, 2 runs (9 atoms, 4×4×4 k-mesh): 12 s (bands at 1 k-point) and 30 s (bands at 37 k-points) on 4 vCPUs (Intel Xeon).", "Our DFT code, r²SCAN+rVV10 single point with band energies, 4 runs (9 atoms, 4×4×4 k-mesh): from 7 s (bands at 214 k-points) to 29 s (bands at 320 k-points) on 16 vCPUs, summing to 58 s.", "BoltzTraP2, band interpolation and Boltzmann transport (9 atoms, 4 bands, 396 irreducible k-points): 4 s on 4 vCPUs (AMD EPYC).", "Together these used 19 vCPU-minutes."]}}